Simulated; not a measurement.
{"formula": "Nb2Ru", "space_group": "P-3m1", "property": "surface energy and work function", "of": {"face": "(1 0 -1 0)", "termination": "NbRu, with 2 Nb at 1.31 Å beneath it as cut"}, "method": {"name": "r²SCAN on a slab", "program": "dft", "known_error": "In our r²SCAN tests, work functions were 0.2 eV too low on average and up to 0.7 (37 faces of 16 crystals), and five elements' mean surface energies within 21% of measurement; compounds' are untested."}, "notes": ["The surface stress is rough: in our test on one face of a metal, it went from 0.8 to 1.9 N/m with the mesh and the thickness.", "The cut breaks 32.0 Nb–Ru (2.76 to 3.21 Å), 24.0 Nb–Nb (2.77 to 3.20 Å) and 8.0 Ru–Ru (3.17 Å) bonds per nm², for the two new faces together.", "The slab is bare and stoichiometric. A learned potential (PET-OMat) chose its cut and starting positions, from which r²SCAN relaxed it. A reconstruction may have been missed, and no other thickness was tried."], "values": {"surface_energy_J_per_m2": 2.72, "work_function_eV": 3.88, "tensile_surface_stress_averaged_over_directions_N_per_m": 2.0, "outer_atoms_move_out_from_slab_middle_A": {"Nb": -0.08, "Ru": -0.31}}, "structure": {"cell": {"a": 4.529, "c": 5.524}, "sites": [["Nb", "1a", 0, 0, 0], ["Nb", "1b", 0, 0, 0.5], ["Nb", "2d", "1/3", "2/3", 0.1674], ["Ru", "2d", "1/3", "2/3", 0.6627]], "relaxed_in": "r²SCAN", "starting_structure": "a calculated one from the Open Quantum Materials Database", "slab": {"atoms": 24, "thickness_A": 15.7, "surface_cell": {"a": 4.53, "b": 5.52, "gamma": 90.0}}}, "ground_state": {"method": "r²SCAN", "program": "dft", "energy_above_hull_meV_per_atom": 0, "magnetic_order": "none"}, "run_times": {"this_property": ["The learned potential PET-OMat, first guess at the structure, which DFT may not use (6 atoms): 11 s on 4 vCPUs (AMD EPYC).", "The learned potential PET-OMat, screening and relaxations of candidate slabs, 4 runs (at most 112 atoms): from 18 s (1 face) to 2.3 min (14 faces) on 16 vCPUs, summing to 3.7 min.", "r²SCAN relaxation in a fixed cell, 3 runs (cell with vacuum, 6 steps): from 19 s (18 atoms, 64 k-points) to 55 s (24 atoms, 56 k-points) on 16 vCPUs, summing to 1.7 min.", "r²SCAN single point, 3 runs (cell with vacuum): from 16 s (18 atoms, 144 k-points) to 55 s (24 atoms, 120 k-points) on 16 vCPUs (Intel Xeon), summing to 2.0 min.", "r²SCAN single point, 3 runs (6 atoms): from 21 s (12×12×12 k-mesh) to 1.8 min (2,040 k-points) on 4 vCPUs (Intel Xeon), summing to 3.6 min.", "Together these used 2.2 vCPU-hours.", "These runs were for 3 cuts of its faces together."]}}